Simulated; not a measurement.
{"material": "amorphous SiO₂/largely crystalline HfO₂ with an oxide layer of 75% Lu and 25% Al", "family": "dipole layers between amorphous silica and largely crystalline hafnia", "design": {"dopant": "Al", "codopant": "Lu", "share": 75}, "added_cations_1e14_per_cm2": {"Al": 1.81, "Lu": 5.44}, "method": "Learned potentials made this structure. NEP89 quenched the two films, and PET-MAD relaxed them, and then, with every mass set to 25 u, melted the middle of the stack at 5000 K, held it at 3200 K for 4.5 ps, cooled it to 1400 K in 9 ps and then to 100 K, and relaxed it. r²SCAN at 500 eV (PAW, Γ point, dipole correction) then relaxed it for up to 12 steps, towards 0.12 eV/Å. Atoms tagged 0 stayed where the potentials put them, and those tagged 2 moved as one body. The undoped stacks' and crystalline oxides' values were calculated beforehand in the DFT code, with the same PAW files. A threshold shift is the vacuum step of a blank, which is the same stack with a layer of HfO₂, less this stack's.", "check_against_measurements": "This method missed its check: for six elements, differences between mean shifts were 0.32 V off, where 0.25 was allowed and predicting no change gives 0.44. That supports a large change's direction, and not its size. The other quantities are unchecked. Measured with Al alone, in other stacks: +40 mV for each 10¹⁴/cm² (Suarez-Segovia et al., IEEE Electron Device Letters), and +0.12 V for 0.56 nm of its oxide (Zheng et al., IEEE Transactions on Electron Devices, 2022). No measured shift was compared for Lu.", "limits": "There is no silicon channel, gate metal or fixed charge, and the layer was put at the interface by hand. The potentials have no explicit long-range electrostatics. PET-MAD's energies favour large dipoles more than r²SCAN's do, so it probably exaggerates differences between layers. The slab's free faces can set its gap. The melt's height is fixed by an assumed volume for each oxide, which the added thickness mostly repeats.", "note": "This is one small glass. Its step scatters from glass to glass by 0.6 to 1.2 V, depending on the layer, so only the mean of many is a prediction. A state's shares are as the DFT code divides it among the atoms, and another division would give other shares.", "zero_of_the_shifts": "The blank only adds HfO₂ to HfO₂, which should shift nothing, yet its vacuum step lies 0.26 ± 0.05 V from that of the stack with no layer, for an unknown cause. So the zero of these shifts is unsure by about that much, and those from the blank were mostly more negative than the measured ones. This layer's mean shift is negative from the blank and positive from the stack with no layer, so the calculation doesn't show which way it moves a threshold.", "threshold_shift_of_all_cells_V": {"mean": -0.116, "standard_error": 0.075, "cells": 128, "mean_from_the_stack_with_no_layer": 0.149}, "r2SCAN": {"vacuum_step_hafnia_less_silica_eV": -3.022, "slab_gap_eV": 3.194, "highest_filled_state_shares": {"O": 0.88, "Si": 0.04, "Hf": 0.0, "Lu": 0.09, "Al": 0.0}, "lowest_empty_state_shares": {"O": 0.39, "Si": 0.0, "Hf": 0.61, "Lu": 0.0, "Al": 0.0}, "threshold_shift_V": 2.071, "largest_force_left_eV_per_angstrom": 0.434, "dopants": {"Al": {"effective_coordination_number": 4.45, "oxygen_bond_angstrom": 1.817, "share_of_its_oxygens_on_Si": 0.5, "share_of_its_oxygens_on_Hf": 0.25}, "Lu": {"effective_coordination_number": 5.6, "oxygen_bond_angstrom": 2.232, "share_of_its_oxygens_on_Si": 0.44, "share_of_its_oxygens_on_Hf": 0.56}}, "Si_O_Si_bridges": 41, "oxygens_on_one_Si": 14, "O_O_bonds": 0}, "structure_from_the_learned_potentials": {"cell_angstrom": [10.5, 10.5, 29.0], "elements": "O O O O Si O O Si O O O Si O O Si O O Si O O O O O O O O O O Si O Si O Si O O Si O Si O O O O Si O Si O O Si O O Si Si Si O O Si O O O O O Si Si O Si Si O Si Si Si O O O O O O O O O O Hf Hf Hf Hf Hf O Hf O O Hf Hf O O O O O O O O Hf O O O Hf Hf O Hf O O Hf Hf O Hf O O Hf O O O O O O Hf O O Hf Hf Hf O O Hf Hf Hf O Hf O O O O O O O O O Lu O O O Lu Lu O Al O Lu O O O Al Lu O O Lu O O", "tags": "01000010101100001000110010110110011101110110101010101000111111100011011021212121222121112212122222112212122111122221211112211211211122221111122111111111111111111111", "positions_angstrom": [[1.927, 1.31, 7.68], [0.128, 0.751, 14.608], [3.949, 4.829, 5.908], [0.362, 1.265, 5.559], [1.901, 1.433, 6.047], [4.692, 8.739, 5.424], [4.994, 9.073, 12.222], [2.369, 4.428, 6.038], [1.858, 9.22, 14.016], [0.579, 6.617, 7.482], [0.024, 4.076, 13.894], [3.686, 6.545, 13.596], [9.398, 4.539, 7.259], [5.057, 4.369, 8.109], [8.849, 8.543, 6.104], [2.846, 0.21, 5.532], [0.264, 9.962, 12.122], [0.757, 1.27, 8.796], [10.086, 7.746, 5.383], [2.122, 8.178, 5.903], [7.911, 3.468, 13.686], [9.746, 3.296, 11.502], [7.41, 8.107, 5.471], [7.438, 3.297, 8.485], [5.365, 2.61, 9.999], [5.612, 6.641, 6.718], [4.97, 7.268, 14.347], [3.582, 6.93, 12.034], [5.364, 5.053, 6.678], [2.198, 1.098, 13.17], [5.487, 1.15, 10.68], [6.166, 9.104, 7.542], [8.04, 3.655, 7.008], [5.207, 0.082, 9.477], [0.186, 4.978, 9.597], [8.992, 8.074, 9.316], [9.86, 1.13, 7.991], [1.029, 10.496, 13.466], [6.809, 0.825, 11.485], [0.899, 2.53, 9.714], [2.357, 2.89, 5.485], [8.049, 9.112, 10.032], [1.346, 7.97, 14.917], [6.804, 4.389, 6.197], [0.573, 3.777, 10.652], [1.598, 4.3, 7.494], [2.46, 8.932, 11.026], [5.981, 8.136, 6.235], [6.765, 6.981, 11.861], [1.528, 5.65, 5.284], [3.868, 1.055, 13.276], [9.491, 1.085, 6.404], [6.1, 3.796, 9.251], [8.904, 10.156, 5.952], [3.611, 9.394, 7.73], [0.962, 7.053, 5.965], [4.236, 1.132, 11.728], [10.482, 8.177, 10.05], [8.457, 6.556, 9.702], [0.988, 10.473, 9.654], [6.583, 4.845, 10.408], [7.63, 5.976, 10.944], [3.951, 8.3, 11.246], [8.875, 8.168, 7.678], [4.966, 9.235, 8.621], [0.256, 5.11, 7.997], [1.78, 4.124, 11.612], [9.29, 4.01, 12.885], [3.306, 9.262, 6.131], [0.917, 9.319, 10.732], [4.667, 8.091, 9.768], [8.444, 2.309, 6.184], [2.496, 6.557, 23.654], [2.431, 0.544, 19.781], [2.492, 1.307, 23.657], [1.852, 8.34, 16.432], [5.994, 8.997, 23.713], [5.93, 0.036, 20.065], [4.241, 1.347, 21.703], [7.632, 6.511, 14.984], [9.495, 5.186, 22.183], [4.244, 2.6, 23.287], [0.745, 7.849, 23.285], [9.672, 4.132, 18.189], [7.743, 7.85, 23.284], [8.502, 5.355, 12.239], [0.62, 6.744, 19.564], [9.536, 0.098, 20.079], [7.743, 1.35, 21.702], [0.744, 2.599, 23.286], [0.559, 1.421, 19.569], [2.495, 8.997, 23.716], [0.324, 0.366, 17.796], [0.746, 4.071, 21.897], [0.74, 1.348, 21.701], [2.495, 3.748, 23.714], [9.493, 6.554, 23.655], [7.741, 6.599, 21.7], [6.369, 7.512, 18.644], [2.443, 9.64, 17.812], [5.992, 6.556, 23.655], [9.494, 3.745, 23.708], [1.009, 8.576, 18.912], [2.497, 10.436, 22.188], [9.488, 9.295, 18.229], [5.994, 1.307, 23.657], [5.994, 5.186, 22.184], [7.939, 5.206, 17.871], [9.556, 5.283, 20.052], [7.723, 6.29, 19.565], [4.433, 1.587, 19.5], [7.744, 9.322, 21.897], [5.994, 10.436, 22.187], [9.495, 8.994, 23.708], [5.995, 3.748, 23.712], [7.656, 1.346, 19.643], [4.242, 6.597, 21.698], [10.282, 7.78, 14.637], [5.939, 5.473, 20.119], [6.173, 2.563, 19.46], [3.793, 2.864, 18.143], [4.244, 4.07, 21.898], [4.244, 7.848, 23.285], [9.186, 7.727, 19.466], [2.397, 0.674, 16.435], [7.745, 2.6, 23.286], [5.885, 9.43, 18.076], [7.504, 3.118, 15.62], [4.244, 9.32, 21.898], [2.506, 5.766, 19.87], [0.761, 1.821, 16.187], [4.362, 6.643, 19.441], [9.496, 10.435, 22.185], [0.748, 9.322, 21.898], [2.495, 5.185, 22.185], [7.744, 4.072, 21.896], [4.436, 0.324, 17.878], [4.261, 5.828, 17.657], [7.714, 10.402, 18.204], [3.948, 8.508, 18.769], [9.347, 2.924, 16.577], [9.494, 1.303, 23.658], [0.743, 6.596, 21.7], [0.979, 2.932, 18.276], [6.169, 6.425, 16.55], [4.112, 5.004, 13.64], [9.252, 2.612, 19.486], [0.591, 5.578, 17.923], [2.27, 3.79, 13.574], [7.112, 9.3, 11.842], [8.756, 8.467, 16.684], [5.576, 9.013, 14.442], [4.046, 2.458, 14.064], [4.27, 1.824, 16.115], [2.261, 6.675, 14.412], [6.396, 1.681, 16.12], [6.124, 4.496, 15.614], [8.565, 8.015, 14.979], [2.549, 4.473, 17.609], [4.564, 0.017, 14.354], [5.742, 8.736, 16.26], [6.492, 5.468, 13.543], [7.358, 9.018, 14.018], [2.085, 3.309, 15.828]]}, "structure_after_r2SCAN": {"cell_angstrom": [10.5, 10.5, 29.0], "elements": "O O O O Si O O Si O O O Si O O Si O O Si O O O O O O O O O O Si O Si O Si O O Si O Si O O O O Si O Si O O Si O O Si Si Si O O Si O O O O O Si Si O Si Si O Si Si Si O O O O O O O O O O Hf Hf Hf Hf Hf O Hf O O Hf Hf O O O O O O O O Hf O O O Hf Hf O Hf O O Hf Hf O Hf O O Hf O O O O O O Hf O O Hf Hf Hf O O Hf Hf Hf O Hf O O O O O O O O O Lu O O O Lu Lu O Al O Lu O O O Al Lu O O Lu O O", "tags": "01000010101100001000110010110110011101110110101010101000111111100011011021212121222121112212122222112212122111122221211112211211211122221111122111111111111111111111", "positions_angstrom": [[1.927, 1.31, 7.68], [-0.454, 0.665, 14.274], [3.949, 4.829, 5.908], [0.362, 1.265, 5.559], [1.901, 1.433, 6.047], [4.692, 8.739, 5.424], [4.802, 8.92, 12.211], [2.369, 4.428, 6.038], [1.398, 9.213, 13.84], [0.579, 6.617, 7.482], [-0.467, 3.389, 13.94], [3.257, 6.397, 13.359], [9.398, 4.539, 7.259], [5.057, 4.369, 8.109], [8.849, 8.543, 6.104], [2.846, 0.21, 5.532], [-0.0, 9.975, 11.861], [0.757, 1.27, 8.796], [10.086, 7.746, 5.383], [2.122, 8.178, 5.903], [7.394, 3.292, 13.379], [9.427, 3.12, 11.36], [7.41, 8.107, 5.471], [7.438, 3.297, 8.485], [5.314, 2.59, 10.006], [5.612, 6.641, 6.718], [4.533, 7.086, 14.158], [3.413, 6.765, 11.793], [5.364, 5.053, 6.678], [1.813, 1.123, 13.054], [5.306, 1.145, 10.719], [6.166, 9.104, 7.542], [8.04, 3.655, 7.008], [5.254, 0.035, 9.528], [0.02, 4.918, 9.563], [8.948, 8.046, 9.293], [9.86, 1.13, 7.991], [0.618, 10.494, 13.262], [6.505, 0.823, 11.706], [0.876, 2.476, 9.806], [2.357, 2.89, 5.485], [8.053, 9.121, 10.023], [0.851, 7.91, 14.625], [6.804, 4.389, 6.197], [0.281, 3.719, 10.622], [1.598, 4.3, 7.494], [2.337, 8.899, 11.042], [5.981, 8.136, 6.235], [6.717, 6.954, 11.806], [1.528, 5.65, 5.284], [3.503, 0.946, 13.121], [9.491, 1.085, 6.404], [6.081, 3.764, 9.243], [8.904, 10.156, 5.952], [3.611, 9.394, 7.73], [0.962, 7.053, 5.965], [3.906, 1.054, 11.574], [10.462, 8.088, 9.948], [8.39, 6.54, 9.693], [1.03, 10.401, 9.524], [6.541, 4.788, 10.444], [7.611, 5.926, 10.941], [3.796, 8.205, 11.153], [8.875, 8.168, 7.678], [4.966, 9.235, 8.621], [0.256, 5.11, 7.997], [1.29, 4.278, 11.697], [8.899, 3.708, 12.781], [3.306, 9.262, 6.131], [0.823, 9.28, 10.606], [4.609, 8.075, 9.734], [8.444, 2.309, 6.184], [1.65, 6.579, 23.357], [1.581, 0.554, 19.54], [1.646, 1.33, 23.36], [1.262, 8.242, 16.173], [5.148, 9.019, 23.416], [5.101, 0.023, 19.783], [3.395, 1.369, 21.406], [7.126, 6.421, 14.8], [8.649, 5.208, 21.886], [3.398, 2.622, 22.99], [-0.1, 7.871, 22.988], [8.805, 4.155, 17.871], [6.897, 7.872, 22.987], [8.431, 5.245, 12.248], [-0.216, 6.751, 19.254], [8.716, 0.15, 19.805], [6.898, 1.372, 21.405], [-0.101, 2.621, 22.988], [-0.273, 1.458, 19.214], [1.649, 9.02, 23.419], [-0.497, 0.41, 17.481], [-0.1, 4.093, 21.6], [-0.106, 1.37, 21.404], [1.649, 3.771, 23.417], [8.647, 6.576, 23.358], [6.896, 6.621, 21.403], [5.553, 7.536, 18.382], [1.624, 9.659, 17.493], [5.147, 6.578, 23.358], [8.649, 3.767, 23.411], [0.21, 8.581, 18.604], [1.651, 10.458, 21.891], [8.721, 9.321, 17.987], [5.148, 1.329, 23.36], [5.148, 5.208, 21.887], [7.119, 5.275, 17.622], [8.732, 5.279, 19.757], [6.905, 6.342, 19.292], [3.593, 1.534, 19.273], [6.898, 9.345, 21.6], [5.148, 10.458, 21.89], [8.649, 9.016, 23.411], [5.149, 3.77, 23.414], [6.812, 1.338, 19.33], [3.396, 6.619, 21.401], [9.797, 7.676, 14.319], [5.124, 5.499, 19.843], [5.316, 2.541, 19.261], [2.937, 2.87, 18.0], [3.398, 4.093, 21.6], [3.398, 7.87, 22.988], [8.392, 7.751, 19.243], [1.561, 0.726, 16.143], [6.899, 2.622, 22.988], [5.072, 9.422, 17.733], [6.713, 2.784, 15.248], [3.398, 9.343, 21.601], [1.684, 5.767, 19.563], [-0.037, 1.986, 15.716], [3.564, 6.653, 19.116], [8.65, 10.458, 21.888], [-0.098, 9.344, 21.601], [1.649, 5.207, 21.888], [6.898, 4.094, 21.599], [3.568, 0.293, 17.621], [3.519, 5.783, 17.369], [6.91, 10.315, 17.96], [3.134, 8.499, 18.451], [8.484, 2.894, 16.266], [8.649, 1.326, 23.36], [-0.103, 6.619, 21.403], [0.128, 2.989, 17.932], [5.506, 6.349, 16.254], [3.655, 4.858, 13.456], [8.392, 2.622, 19.144], [-0.254, 5.597, 17.62], [1.967, 3.547, 13.451], [6.94, 9.267, 11.743], [8.258, 8.394, 16.427], [5.109, 8.887, 14.123], [3.78, 2.333, 13.92], [3.454, 1.838, 16.024], [1.811, 6.664, 14.082], [5.589, 1.552, 16.176], [5.64, 4.359, 15.334], [8.096, 7.89, 14.763], [1.748, 4.503, 17.407], [4.034, -0.156, 14.175], [5.154, 8.648, 15.976], [6.122, 5.367, 13.297], [6.94, 8.974, 13.9], [1.578, 3.305, 15.616]]}, "run_times": ["melt and quench of 2 cells with the learned potential PET-MAD, 64 runs (164 atoms): 2,341 to 5,345 s each on 4 vCPUs (AMD EPYC, Intel Xeon).", "r²SCAN relaxation, 128 runs (164 atoms): 129 to 1,800 s each on 16 vCPUs (AMD EPYC, Intel Xeon).", "HSE06 single point, 4 runs (164 atoms): 453 to 1,175 s each on 16 vCPUs (AMD EPYC, Intel Xeon)."]}